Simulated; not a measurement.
{"formula": "Al4C3", "space_group": "R-3m", "property": "point defect", "of": {"defect": "C on Al's site", "site": ["Al", "6c", 0, 0, 0.1301]}, "method": {"name": "HSE06 supercell at one k-point, with the atoms held where r²SCAN left them after a search in PBEsol, and corrected for its size", "program": "VASP 6.6.1, with our DFT code for the band gap and the permittivities, and pydefect 0.10.1 for the correction", "known_error": "This sort of defect wasn't checked systematically, but donors' levels deeper than 0.1 eV were 0.3 eV from measured ones on average, and anion vacancies' 0.5 eV."}, "notes": ["Only the nearest neighbours are listed, so longer bonds may be left out.", "The remaining notes are on the crystal's structure and ground state.", "The gap in r²SCAN is typically 20 to 30% too narrow, by our tests."], "caution": "Some of these results are doubtful; see the notes after them.", "values": {"host_band_gap_eV": 2.16, "stable_charges": [1, 0], "transition_levels": [{"charges": "+1/0", "above_valence_band_eV": 1.92, "below_conduction_band_eV": 0.24}]}, "structure": {"cell": {"a": 3.337, "c": 24.948}, "sites": [["Al", "6c", 0, 0, 0.1301], ["Al", "6c", 0, 0, 0.2935], ["C", "3a", 0, 0, 0], ["C", "6c", 0, 0, 0.2168]], "relaxed_in": "r²SCAN", "starting_structure": "a measured one from the Crystallography Open Database"}, "ground_state": {"method": "r²SCAN", "program": "our DFT code", "energy_above_hull_meV_per_atom": 0, "magnetic_order": "none"}, "notes_on_the_results": {"notes": ["Charges from +1 to −1 were calculated, in a supercell of 63 atoms whose images lie 9.8 Å apart. There, at one k-point, VASP relaxed nine defect structures with PBEsol, and then, with r²SCAN, the best at each charge that the defect held. A relaxation stops, often at its first step in the second functional, once it is predicted to gain under 4 meV more in the first or 8 meV in the second, and that gain is counted. One that runs out of steps may have up to 50 meV left. The size correction (after Kumagai and Oba) uses a static permittivity of 15.3 to 17.1 by axis. Of two sites it is on the one that is lowest at a charge of +1, by 0.12 eV in PBEsol. Its other charges were started only there, and on another site its levels may differ.", "VASP then ran HSE06 on three of the defect's structures and on the perfect cell, with the atoms held. Those are the states that were stable in r²SCAN or might become so, and the hybrid hasn't tested any other charge. The valence-band top is the perfect cell's highest level, moved by r²SCAN's step from its k-point to the true top, and the gap of 2.2 eV is HSE06's by our DFT code.", "As the Fermi level rises through the gap, the defect's charge goes from +1 to 0. (+1/0) lies 1.92 eV above the valence-band top and 0.24 eV below the conduction-band bottom. No negative state was found to be stable in the gap (though the crossing (0/−1) lies only 0.47 eV inside the conduction band).", "Counting from the valence-band top, the study from r²SCAN's energies, in the same gap, has (+1/0) at 1.93 eV.", "At a charge of +1, it has 3 C at 1.54 Å, where Al had 4 C at 1.96 to 2.16 Å, and lies 0.3 Å off the site. At a charge of 0, with one unpaired electron and 58% of the atoms' spin on one C, it has 3 C at 1.56 Å, where Al had 4 C at 1.96 to 2.16 Å, and lies 0.3 Å off the site."]}, "run_times": {"this_property": ["Our DFT code, r²SCAN single point (7 atoms, 121 k-points): 3 s on 4 vCPUs (AMD EPYC).", "Our DFT code, HSE06 single point with band energies (7 atoms, 121 k-points, bands at 3 k-points): 17 s on 16 vCPUs (AMD EPYC).", "Our DFT code, r²SCAN single point with band energies (7 atoms, 432 k-points, bands at 4 k-points): 2 s on 4 vCPUs (AMD EPYC).", "Our DFT code, r²SCAN DFPT Γ-point phonons, permittivity and Born charges with their ground state (7 atoms, 256 k-points, 256-point k-mesh for the field's response in a reduced basis): 94 s on 16 vCPUs (Intel Xeon).", "pydefect, finite-size charge corrections, 11 runs: 2 to 3 s each on 4 vCPUs, summing to 26 s.", "Its runs, timed or not, include those on the perfect crystal, and the semilocal search for the defect's structures."]}}